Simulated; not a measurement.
{"material": "amorphous SiO₂/largely crystalline HfO₂ with an oxide layer of 75% Lu and 25% Ca", "family": "dipole layers between amorphous silica and largely crystalline hafnia", "design": {"dopant": "Ca", "codopant": "Lu", "share": 75}, "added_cations_1e14_per_cm2": {"Ca": 1.81, "Lu": 5.44}, "method": "Learned potentials made this structure. NEP89 quenched the two films, and PET-MAD relaxed them, and then, with every mass set to 25 u, melted the middle of the stack at 5000 K, held it at 3200 K for 4.5 ps, cooled it to 1400 K in 9 ps and then to 100 K, and relaxed it. r²SCAN at 500 eV (PAW, Γ point, dipole correction) then relaxed it for up to 12 steps, towards 0.12 eV/Å. Atoms tagged 0 stayed where the potentials put them, and those tagged 2 moved as one body. The undoped stacks' and crystalline oxides' values were calculated beforehand in the DFT code, with the same PAW files. A threshold shift is the vacuum step of a blank, which is the same stack with a layer of HfO₂, less this stack's.", "check_against_measurements": "This method missed its check: for six elements, differences between mean shifts were 0.32 V off, where 0.25 was allowed and predicting no change gives 0.44. That supports a large change's direction, and not its size. The other quantities are unchecked. No measured shift was compared for Ca. No measured shift was compared for Lu.", "limits": "There is no silicon channel, gate metal or fixed charge, and the layer was put at the interface by hand. The potentials have no explicit long-range electrostatics. PET-MAD's energies favour large dipoles more than r²SCAN's do, so it probably exaggerates differences between layers. The slab's free faces can set its gap. The melt's height is fixed by an assumed volume for each oxide, which the added thickness mostly repeats.", "note": "This is one small glass. Its step scatters from glass to glass by 0.6 to 1.2 V, depending on the layer, so only the mean of many is a prediction. A state's shares are as the DFT code divides it among the atoms, and another division would give other shares.", "zero_of_the_shifts": "The blank only adds HfO₂ to HfO₂, which should shift nothing, yet its vacuum step lies 0.26 ± 0.05 V from that of the stack with no layer, for an unknown cause. So the zero of these shifts is unsure by about that much, and those from the blank were mostly more negative than the measured ones.", "threshold_shift_of_all_cells_V": {"mean": -0.442, "standard_error": 0.078, "cells": 128, "mean_from_the_stack_with_no_layer": -0.178}, "r2SCAN": {"vacuum_step_hafnia_less_silica_eV": -1.339, "slab_gap_eV": 4.092, "highest_filled_state_shares": {"O": 0.92, "Si": 0.0, "Hf": 0.08, "Lu": 0.0, "Ca": 0.0}, "lowest_empty_state_shares": {"O": 0.42, "Si": 0.01, "Hf": 0.48, "Lu": 0.08, "Ca": 0.0}, "threshold_shift_V": -0.306, "largest_force_left_eV_per_angstrom": 0.269, "dopants": {"Ca": {"effective_coordination_number": 5.46, "oxygen_bond_angstrom": 2.41, "share_of_its_oxygens_on_Si": 0.58, "share_of_its_oxygens_on_Hf": 0.58}, "Lu": {"effective_coordination_number": 5.15, "oxygen_bond_angstrom": 2.189, "share_of_its_oxygens_on_Si": 0.32, "share_of_its_oxygens_on_Hf": 0.75}}, "Si_O_Si_bridges": 42, "oxygens_on_one_Si": 13, "O_O_bonds": 0}, "structure_from_the_learned_potentials": {"cell_angstrom": [10.5, 10.5, 29.0], "elements": "O O O O O O Si Si Si O O O Si O Si Si Si Si O O O O O Si O O O Si O O Si O O O Si O O O Si O O Si O O O O O Si Si O Si O O O O O Si O O Si O Si O Si Si Si O O Si O O O O Hf Hf O Hf Hf O O Hf O O O Hf O O O O O O O Hf O Hf O O O O O Hf Hf O O O Hf Hf Hf O Hf O Hf O O O Hf O Hf O O O O O Hf O O O O O Hf O O Hf O Hf O O O Hf O O Hf Hf O O Lu O O O O O Lu O O Ca Lu Lu Lu O Ca Lu O O", "tags": "1100110000001101000110000111010110110110110000010000101110000101010101111222211212222121212221212122212221121111211212122121111222121111111122121111111111111111111", "positions_angstrom": [[8.847, 4.112, 11.695], [3.653, 5.662, 11.034], [2.245, 6.961, 6.04], [9.739, 0.756, 5.254], [0.84, 1.456, 11.219], [7.316, 10.08, 10.082], [4.377, 3.445, 6.822], [8.325, 4.834, 6.602], [2.793, 5.748, 6.969], [3.972, 4.904, 6.189], [1.731, 2.239, 8.892], [9.006, 8.667, 5.581], [5.868, 4.339, 14.478], [7.29, 4.9, 14.035], [6.05, 4.673, 8.83], [7.923, 0.238, 11.44], [5.438, 9.182, 6.658], [8.047, 7.608, 6.378], [8.058, 1.578, 7.024], [4.738, 4.408, 13.276], [4.025, 8.098, 10.388], [2.16, 9.079, 7.791], [0.265, 2.458, 6.83], [9.608, 6.411, 8.613], [4.755, 3.789, 8.382], [7.02, 3.854, 9.834], [9.282, 3.149, 16.119], [0.747, 10.287, 11.184], [3.973, 8.956, 5.982], [9.509, 2.577, 9.688], [6.451, 1.424, 6.902], [7.529, 1.84, 11.348], [3.849, 9.677, 12.754], [10.213, 9.863, 7.461], [10.125, 5.101, 11.383], [0.799, 4.11, 10.762], [1.187, 9.284, 5.383], [5.622, 6.102, 9.43], [4.241, 5.858, 12.576], [9.506, 5.06, 7.715], [9.522, 6.067, 10.183], [9.026, 4.495, 17.096], [5.422, 9.258, 8.301], [1.712, 4.614, 7.44], [3.032, 2.526, 6.708], [6.487, 8.022, 6.252], [5.645, 2.652, 6.19], [4.095, 6.606, 9.759], [9.346, 2.083, 6.164], [3.34, 6.514, 8.281], [2.411, 8.58, 6.255], [6.914, 4.845, 7.449], [7.345, 10.325, 12.913], [8.411, 7.38, 7.987], [0.226, 9.441, 9.872], [9.477, 10.435, 11.679], [0.63, 2.6, 10.12], [0.404, 7.352, 8.384], [8.251, 6.157, 5.665], [1.647, 2.975, 7.463], [6.047, 0.08, 6.098], [3.726, 9.504, 11.147], [5.942, 1.275, 8.435], [8.233, 3.106, 10.584], [10.173, 9.781, 5.84], [5.901, 10.413, 9.33], [8.738, 3.546, 5.68], [4.884, 0.081, 10.595], [0.667, 8.96, 8.405], [5.6, 6.747, 12.558], [2.339, 10.092, 10.688], [5.968, 2.76, 14.942], [4.638, 3.326, 17.781], [2.061, 4.339, 22.214], [9.058, 4.333, 22.22], [0.309, 0.197, 21.922], [0.314, 6.922, 23.315], [7.407, 7.904, 19.668], [7.508, 4.038, 17.724], [7.312, 5.448, 21.935], [9.168, 10.376, 18.19], [7.312, 0.199, 21.929], [5.564, 5.779, 23.746], [0.294, 2.919, 21.731], [3.81, 1.669, 23.315], [3.791, 6.033, 17.843], [2.059, 0.529, 23.732], [2.431, 4.072, 19.653], [5.558, 2.967, 23.7], [1.936, 9.295, 19.986], [2.069, 8.222, 23.678], [3.828, 8.171, 21.727], [0.306, 1.671, 23.314], [6.847, 7.699, 15.114], [3.819, 6.924, 23.315], [2.254, 8.683, 15.069], [9.065, 8.22, 23.692], [2.097, 3.324, 16.555], [2.065, 5.782, 23.738], [2.053, 2.969, 23.681], [5.565, 9.584, 22.211], [1.992, 10.084, 18.053], [9.061, 0.524, 23.74], [3.814, 0.199, 21.92], [5.569, 8.221, 23.69], [7.371, 2.982, 19.678], [5.143, 0.073, 18.614], [5.564, 4.333, 22.223], [7.975, 1.453, 18.417], [3.94, 2.825, 19.639], [5.598, 0.773, 16.819], [1.821, 5.112, 17.796], [5.556, 0.524, 23.738], [3.324, 1.034, 18.792], [9.052, 6.861, 19.505], [7.308, 1.67, 23.322], [5.348, 5.198, 15.798], [9.06, 9.583, 22.213], [7.682, 8.88, 17.867], [9.067, 5.777, 23.744], [3.818, 2.92, 21.734], [5.973, 6.718, 19.003], [3.816, 5.446, 21.93], [2.32, 10.382, 14.131], [10.4, 4.534, 17.913], [5.674, 1.553, 19.816], [0.36, 1.036, 17.995], [9.052, 2.967, 23.698], [7.306, 2.917, 21.737], [2.063, 9.588, 22.207], [9.065, 9.486, 20.041], [0.311, 5.445, 21.929], [0.243, 7.851, 19.686], [8.727, 0.087, 16.075], [0.62, 2.061, 16.277], [8.852, 4.028, 20.184], [2.319, 0.622, 16.287], [5.625, 4.18, 19.972], [5.545, 5.09, 17.831], [5.649, 9.189, 20.014], [0.308, 8.17, 21.729], [7.317, 6.924, 23.322], [8.38, 7.884, 16.18], [7.318, 8.168, 21.732], [9.534, 8.125, 14.546], [9.486, 10.174, 13.888], [10.41, 5.99, 12.675], [3.091, 6.448, 13.548], [3.61, 1.42, 14.134], [1.628, 6.147, 16.095], [8.72, 5.97, 16.493], [1.11, 6.995, 14.217], [0.935, 9.643, 12.744], [0.211, 8.916, 17.894], [3.816, 7.142, 15.701], [3.798, 7.557, 19.508], [3.952, 2.113, 16.069], [7.477, 6.771, 13.327], [0.501, 1.054, 14.549], [5.322, 1.097, 12.839], [7.41, 1.846, 16.33], [1.729, 6.683, 19.21], [3.76, 9.035, 17.935]]}, "structure_after_r2SCAN": {"cell_angstrom": [10.5, 10.5, 29.0], "elements": "O O O O O O Si Si Si O O O Si O Si Si Si Si O O O O O Si O O O Si O O Si O O O Si O O O Si O O Si O O O O O Si Si O Si O O O O O Si O O Si O Si O Si Si Si O O Si O O O O Hf Hf O Hf Hf O O Hf O O O Hf O O O O O O O Hf O Hf O O O O O Hf Hf O O O Hf Hf Hf O Hf O Hf O O O Hf O Hf O O O O O Hf O O O O O Hf O O Hf O Hf O O O Hf O O Hf Hf O O Lu O O O O O Lu O O Ca Lu Lu Lu O Ca Lu O O", "tags": "1100110000001101000110000111010110110110110000010000101110000101010101111222211212222121212221212122212221121111211212122121111222121111111122121111111111111111111", "positions_angstrom": [[8.867, 4.058, 11.638], [3.63, 5.618, 10.949], [2.245, 6.961, 6.04], [9.739, 0.756, 5.254], [0.81, 1.415, 11.204], [7.287, 10.041, 10.091], [4.377, 3.445, 6.822], [8.325, 4.834, 6.602], [2.793, 5.748, 6.969], [3.972, 4.904, 6.189], [1.731, 2.239, 8.892], [9.006, 8.667, 5.581], [5.85, 4.088, 14.193], [7.29, 4.613, 13.808], [6.05, 4.673, 8.83], [7.912, 0.229, 11.43], [5.438, 9.182, 6.658], [8.047, 7.608, 6.378], [8.058, 1.578, 7.024], [4.715, 4.234, 13.008], [4.018, 8.074, 10.339], [2.16, 9.079, 7.791], [0.265, 2.458, 6.83], [9.608, 6.411, 8.613], [4.755, 3.789, 8.382], [7.021, 3.849, 9.82], [9.114, 2.721, 15.578], [0.729, 10.247, 11.157], [3.973, 8.956, 5.982], [9.504, 2.534, 9.635], [6.451, 1.424, 6.902], [7.505, 1.816, 11.277], [3.84, 9.48, 12.732], [10.213, 9.863, 7.461], [10.141, 5.033, 11.321], [0.81, 4.065, 10.701], [1.187, 9.284, 5.383], [5.638, 6.11, 9.41], [4.261, 5.76, 12.472], [9.506, 5.06, 7.715], [9.528, 6.05, 10.175], [8.973, 4.034, 16.599], [5.422, 9.258, 8.301], [1.712, 4.614, 7.44], [3.032, 2.526, 6.708], [6.487, 8.022, 6.252], [5.645, 2.652, 6.19], [4.105, 6.588, 9.726], [9.346, 2.083, 6.164], [3.34, 6.514, 8.281], [2.411, 8.58, 6.255], [6.914, 4.845, 7.449], [7.341, 10.363, 12.916], [8.411, 7.38, 7.987], [0.227, 9.409, 9.861], [9.459, 10.4, 11.621], [0.62, 2.552, 10.098], [0.404, 7.352, 8.384], [8.251, 6.157, 5.665], [1.647, 2.975, 7.463], [6.047, 0.08, 6.098], [3.712, 9.445, 11.123], [5.942, 1.275, 8.435], [8.233, 3.07, 10.532], [10.173, 9.781, 5.84], [5.892, 10.406, 9.325], [8.738, 3.546, 5.68], [4.852, 0.053, 10.573], [0.667, 8.96, 8.405], [5.643, 6.604, 12.492], [2.343, 10.106, 10.7], [5.917, 2.472, 14.528], [4.616, 2.9, 17.455], [2.022, 3.848, 21.772], [9.019, 3.842, 21.779], [0.27, -0.293, 21.481], [0.275, 6.432, 22.874], [7.314, 7.541, 19.234], [7.47, 3.726, 17.309], [7.273, 4.957, 21.494], [9.162, 10.058, 17.847], [7.273, -0.292, 21.488], [5.524, 5.288, 23.305], [0.254, 2.428, 21.29], [3.771, 1.179, 22.874], [3.72, 5.579, 17.572], [2.02, 0.039, 23.291], [2.383, 3.522, 19.271], [5.519, 2.476, 23.258], [1.891, 8.765, 19.359], [2.03, 7.732, 23.237], [3.789, 7.681, 21.285], [0.266, 1.18, 22.873], [6.928, 7.302, 15.095], [3.78, 6.434, 22.873], [2.087, 8.625, 15.229], [9.026, 7.729, 23.251], [2.16, 3.099, 16.184], [2.026, 5.292, 23.297], [2.013, 2.478, 23.24], [5.525, 9.093, 21.769], [1.977, 9.513, 17.273], [9.022, 0.034, 23.298], [3.774, -0.292, 21.479], [5.53, 7.73, 23.248], [7.338, 2.579, 19.236], [5.154, -0.413, 18.094], [5.525, 3.843, 21.781], [8.007, 1.155, 17.93], [3.885, 2.23, 19.22], [5.509, 0.415, 16.312], [1.798, 4.688, 17.513], [5.516, 0.033, 23.296], [3.333, 0.457, 18.355], [8.952, 6.572, 18.652], [7.269, 1.18, 22.881], [5.279, 4.844, 15.534], [9.021, 9.093, 21.772], [7.474, 8.692, 17.562], [9.028, 5.286, 23.302], [3.779, 2.429, 21.292], [5.908, 6.312, 18.662], [3.777, 4.956, 21.489], [2.277, 10.28, 13.966], [10.404, 3.747, 17.347], [5.684, 1.069, 19.315], [0.404, 0.569, 17.575], [9.012, 2.477, 23.256], [7.267, 2.426, 21.296], [2.023, 9.097, 21.765], [9.065, 9.055, 19.644], [0.271, 4.954, 21.488], [0.186, 7.462, 19.207], [8.686, -0.36, 15.8], [0.578, 1.922, 16.084], [8.831, 3.611, 19.741], [2.396, 0.503, 15.952], [5.587, 3.717, 19.585], [5.507, 4.665, 17.565], [5.543, 8.756, 19.62], [0.269, 7.679, 21.288], [7.277, 6.433, 22.88], [8.519, 7.499, 16.103], [7.279, 7.678, 21.29], [9.502, 7.82, 14.361], [9.466, 9.894, 13.775], [10.437, 5.867, 12.631], [3.13, 6.359, 13.475], [3.39, 1.395, 13.711], [1.571, 5.916, 15.955], [8.934, 5.539, 16.049], [1.102, 6.842, 14.162], [0.896, 9.446, 12.643], [0.034, 8.464, 17.358], [3.925, 6.912, 15.578], [3.683, 7.176, 19.114], [3.952, 1.948, 15.667], [7.577, 6.525, 13.242], [0.433, 0.843, 14.392], [5.254, 1.166, 12.63], [7.36, 1.351, 15.827], [1.603, 6.155, 18.959], [3.816, 8.52, 17.406]]}, "run_times": ["melt and quench of 2 cells with the learned potential PET-MAD, 64 runs (163 atoms): 2,431 to 6,362 s each on 4 vCPUs (AMD EPYC, Intel Xeon).", "r²SCAN relaxation, 128 runs (163 atoms): 152 to 1,458 s each on 16 vCPUs (AMD EPYC, Intel Xeon).", "HSE06 single point, 4 runs (163 atoms): 861 to 1,273 s each on 16 vCPUs (AMD EPYC, Intel Xeon)."]}